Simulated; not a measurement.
{"formula": "Ba2In2Se5", "space_group": "Pbca", "property": "the gap, split-off energies, and Rashba and valley splittings of an insulator", "method": {"name": "a study of the band edges with spin–orbit coupling, starting from the crystal as relaxed in r²SCAN+rVV10", "program": "dft", "settings": {"functional": "r2SCAN"}, "run_in": "r²SCAN with spin–orbit coupling", "as_run": ["The DFT code calculated the crystal again in r²SCAN with spin–orbit coupling, self-consistently and with no atom moved."], "in_general": "The DFT code finds the band edges self-consistently with spin–orbit coupling, on the ground state's structure. A Rashba or other linear coefficient is half the slope at which the spins' branches part, from where time reversal joins them. In r²SCAN, split-off energies lie typically 5% under the measurements in Carrier and Wei (arXiv:cond-mat/0403409). One giant Rashba splitting matches Sakano's photoemission (arXiv:1205.3005). The gaps are too narrow. The DFT code gives the levels and spins. Our own scripts take their differences and slopes, and take the crystal field out of a split-off energy by Hopfield's model."}, "notes": ["The DFT code calculated the crystal again in r²SCAN with spin–orbit coupling, self-consistently and with no atom moved.", "The crystal has an inversion, which with time reversal keeps every level twofold, so no band's spins are split."], "structure": {"cell": {"a": 12.254, "b": 13.684, "c": 13.19}, "sites": [["Ba", "8c", 0.0053, 0.1916, 0.0306], ["Ba", "8c", 0.2495, 0.6902, 0.7452], ["In", "8c", 0.0604, 0.5512, 0.1942], ["In", "8c", 0.2285, 0.0272, 0.465], ["Se", "8c", 0.002, 0.7268, 0.2162], ["Se", "8c", 0.0676, 0.5743, 0.8935], ["Se", "8c", 0.0888, 0.0262, 0.8758], ["Se", "8c", 0.2326, 0.0434, 0.146], ["Se", "8c", 0.2419, 0.212, 0.4879]], "relaxed_in": "r²SCAN+rVV10", "starting_structure": "a measured one from the Crystallography Open Database"}, "values": {"band_gap_with_spin–orbit_coupling_in_r²SCAN_in_eV": 1.87, "split-off_energy_of_the_valence_edge_in_r²SCAN_in_eV": null, "spin_splitting_at_the_valence_edge_in_r²SCAN_in_meV": 0, "linear_coefficient_of_the_valence_edge's_spin_splitting_in_r²SCAN_in_eV_Å": 0, "share_of_Rashba's_pattern_in_the_valence_edge's_spins_in_r²SCAN_in_%": 0, "share_of_the_valence_edge's_spins_on_one_axis_in_r²SCAN_in_%": null, "overall_share_of_the_valence_edge's_spins_on_one_axis_in_r²SCAN_in_%": null, "split-off_energy_of_the_conduction_edge_in_r²SCAN_in_eV": null, "spin_splitting_at_the_conduction_edge_in_r²SCAN_in_meV": 0, "linear_coefficient_of_the_conduction_edge's_spin_splitting_in_r²SCAN_in_eV_Å": 0, "share_of_Rashba's_pattern_in_the_conduction_edge's_spins_in_r²SCAN_in_%": 0, "share_of_the_conduction_edge's_spins_on_one_axis_in_r²SCAN_in_%": null, "overall_share_of_the_conduction_edge's_spins_on_one_axis_in_r²SCAN_in_%": null, "valley_splitting_of_the_valence_edge_in_r²SCAN_in_meV": 0}, "notes_on_the_results": {"notes": ["Band gap with the coupling: 1.87 eV, direct, at Γ, against 1.94 eV without it.", "Without the coupling, neither edge is a threefold level that lies clear of the other bands, so no split-off energy is given."]}, "run_times": {"this_calculation": ["r²SCAN single point, 2 runs (72 atoms): 97 s (4 k-points) and 2.6 min (3×3×3 k-mesh) on 4 vCPUs.", "r²SCAN single point with band energies (72 atoms, 4 k-points, bands at 42 k-points): 2.0 min on 16 vCPUs (AMD EPYC).", "r²SCAN single point with band energies (72 atoms, 4 k-points, bands at 5 k-points): 4 s on one H100 GPU.", "r²SCAN+SOC single point with band energies (72 atoms, 4 k-points, with a search for the band edges over many further k-points): 5.2 min on 16 vCPUs (AMD EPYC).", "Together these used 2.2 vCPU-hours and 4 s of an H100."]}}